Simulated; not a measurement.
{"formula": "CoNi4Rh4", "space_group": "I4/mmm", "property": "Bader charges", "method": {"name": "r²SCAN, with Bader's analysis of the density", "program": "our DFT code", "known_error": "In our tests on over 100 crystals, our DFT code's and VASP's mean charges of an element differed by 0.01 e in the median, and by about 0.3 e at most, in perchlorates, where our DFT code's match a calculation with all the electrons."}, "notes": ["A Bader charge is not an oxidation state: in a salt it's usually smaller, and in an alloy it also counts how the atoms share the space.", "Our own script averages the atoms' charges, and gives any maximum of the density on a bond between two like atoms of a non-metal or metalloid to those atoms.", "Electrons between the atoms, as in an electride, count as an atom's unless the density has a maximum there.", "The remaining notes are on the crystal's structure and ground state.", "r²SCAN puts the magnetic metals Cr, Fe and Co too low in energy beside many of their compounds, so one that has been made can seem unstable, most of all where that element is among its competing phases.", "r²SCAN can give a metal moments that are too large, or that the real one lacks, and can choose the wrong order."], "caution": "The crystal's structure or ground state is in some doubt; see the notes after the results.", "values": {"mean_charges_e": {"Co": 0.36, "Ni": 0.12, "Rh": -0.21}, "mean_basin_volumes_Å3": {"Co": 10.3, "Ni": 10.6, "Rh": 14.3}}, "structure": {"cell": {"a": 7.723, "c": 3.692}, "sites": [["Co", "2a", 0, 0, 0], ["Ni", "8h", 0.3368, 0.3368, 0], ["Rh", "8i", 0.3246, 0, 0]], "relaxed_in": "r²SCAN", "starting_structure": "a calculated one from the Alexandria database"}, "ground_state": {"method": "r²SCAN", "program": "our DFT code", "energy_above_hull_meV_per_atom": 22, "magnetic_order": "ferromagnetic"}, "notes_on_the_results": {"notes": ["The remaining notes are on the crystal's structure and ground state.", "The ground state leaves out spin–orbit coupling, which is strong on Rh, and can change or remove the moments, and with them the order and any gap."]}, "run_times": {"this_property": ["Our DFT code, r²SCAN single point with Bader charges (9 atoms, 1,029 k-points, spin-polarised): 34 s on 16 vCPUs (AMD EPYC)."]}}